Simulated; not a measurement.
{"formula": "InAsSe", "space_group": "Pnma", "property": "Seebeck coefficient against doping and temperature", "of": {"carriers": "holes"}, "method": {"name": "Boltzmann equation at a constant relaxation time, on r²SCAN's bands with spin–orbit coupling and without rVV10", "program": "The DFT code and BoltzTraP2 26.3.1", "known_error": "In our tests on 18 doped crystals with gaps under 1 eV in r²SCAN, it missed 76 measured coefficients by 24 μV/K in the median, and nine in ten by under 100. Our checks add no k-points between the lines that a note describes, so a value can occasionally be off by several times what they show, above all where many bands cross near an edge, as in a supercell."}, "notes": ["Each mass is that of one parabolic band with as many holes and the same conductivity or Seebeck coefficient. Those are of the holes alone, and count the undoped crystal's own among them.", "The values without an axis are for grains of all orientations side by side.", "While one sign of carrier conducts, the coefficient depends on how the relaxation time changes with energy, and not on its length. The second set of values has scattering in proportion to the density of states, which in doped crystals missed measurements by more, nearly always falling short, and sometimes had the wrong sign.", "The highest power factor is sought among the dopings of 10¹⁷ to 10²¹ per cm³ that give the coefficient the carriers' own sign, and leave the Fermi level within 0.5 eV of the gap.", "Doping only moves the Fermi level in the static crystal's bands, which is crude at 10²¹ per cm³. Phonon drag and polarons are left out, and whether the crystal can be so doped or so heated isn't calculated."], "caution": "Some of these results are doubtful; see the notes after them.", "structure": {"cell": {"a": 7.496, "b": 3.895, "c": 11.003}, "sites": [["In", "4c", 0.1605, 0.25, 0.0845], ["As", "4c", 0.0074, 0.25, 0.4242], ["Se", "4c", 0.0491, 0.25, 0.8461]], "relaxed_in": "r²SCAN+rVV10", "starting_structure": "a calculated one from the Alexandria database"}, "values": {"net_doping_per_cm3": [1e+18, 1e+19, 1e+20, 1e+21], "seebeck_coefficient_microvolt_per_K": {"300 K": [521, 328, 166, 49], "600 K": [642, 445, 255, 88], "900 K": [410, 492, 301, 117]}, "seebeck_coefficient_with_scattering_by_density_of_states_microvolt_per_K": {"300 K": [437, 242, 76, 39], "600 K": [552, 356, 173, 61], "900 K": [-208, 402, 236, 85]}, "seebeck_coefficient_by_axis_microvolt_per_K": {"a": {"300 K": [null, null, null, 53], "600 K": [null, null, null, 84], "900 K": [null, null, 295, 106]}, "b": {"300 K": [543, 350, 190, 66], "600 K": [674, 477, 286, 112], "900 K": [349, 523, 332, 145]}, "c": {"300 K": [512, 318, 154, 31], "600 K": [620, 422, 231, 57], "900 K": [472, 464, 270, 81]}}, "conductivity_over_relaxation_time_1e18_per_ohm_m_s": {"300 K": [0.046, 0.45, 4.0, 28], "600 K": [0.035, 0.35, 3.3, 26], "900 K": [0.039, 0.29, 2.8, 23]}, "conductivity_over_relaxation_time_by_axis_1e18_per_ohm_m_s": {"a": {"300 K": [null, null, null, 9.6], "600 K": [null, null, null, 8.5], "900 K": [null, null, 0.92, 7.4]}, "b": {"300 K": [0.041, 0.41, 4.0, 39], "600 K": [0.04, 0.4, 3.9, 38], "900 K": [0.054, 0.39, 3.8, 37]}, "c": {"300 K": [0.08, 0.79, 6.8, 36], "600 K": [0.054, 0.54, 5.0, 31], "900 K": [0.049, 0.4, 3.8, 26]}}, "undoped_seebeck_coefficient_microvolt_per_K": {"600 K": -471, "900 K": -345}, "undoped_seebeck_coefficient_with_scattering_by_density_of_states_microvolt_per_K": {"600 K": -775, "900 K": -533}, "undoped_seebeck_coefficient_by_axis_microvolt_per_K": {"a": {"600 K": null, "900 K": null}, "b": {"600 K": -604, "900 K": -421}, "c": {"600 K": null, "900 K": -223}}, "undoped_conductivity_over_relaxation_time_1e18_per_ohm_m_s": {"600 K": 0.001, "900 K": 0.038}, "undoped_conductivity_over_relaxation_time_by_axis_1e18_per_ohm_m_s": {"a": {"600 K": null, "900 K": null}, "b": {"600 K": 0.0016, "900 K": 0.065}, "c": {"600 K": 0.0011, "900 K": 0.037}}, "undoped_carriers_of_each_sign_per_cm3": {"600 K": 6300000000000000.0, "900 K": 2.6e+17}, "fermi_level_below_the_valence_band_top_eV": {"300 K": [-0.09, -0.03, 0.05, 0.19], "600 K": [-0.25, -0.13, 0.0, 0.18], "900 K": [-0.43, -0.26, -0.07, 0.16]}, "conductivity_mass_in_electron_masses": {"300 K": [0.62, 0.63, 0.7, 1.0], "600 K": [0.8, 0.81, 0.84, 1.1], "900 K": [0.96, 0.96, 0.99, 1.2]}, "seebeck_mass_in_electron_masses": {"300 K": [1.2, 1.3, 1.5, 1.7], "600 K": [1.6, 1.6, 1.6, 1.5], "900 K": [1.6, 1.6, 1.6, 1.5]}, "highest_power_factor_over_relaxation_time_1e10_W_per_m_K2_s": {"300 K": 13, "600 K": 28, "900 K": 38}, "doping_at_that_power_factor_per_cm3": {"300 K": 3e+20, "600 K": 4e+20, "900 K": 5e+20}, "seebeck_coefficient_at_that_power_factor_microvolt_per_K": {"300 K": 114, "600 K": 160, "900 K": 176}, "gap_of_these_bands_eV": 0.93}, "ground_state": {"method": "r²SCAN+rVV10", "program": "dft", "energy_above_hull_meV_per_atom": 41, "magnetic_order": "none"}, "notes_on_the_results": {"notes": ["The undoped crystal's own electrons and holes change the coefficient by 10 μV/K or more up to 10¹⁸ per cm³ at 900 K, and the second set's often at heavier doping and lower temperature too. Those values hang on the gap, and on giving electrons and holes the same relaxation time. r²SCAN usually makes a gap too narrow. HSE06 gives these bands a gap of 1.22 eV.", "The bands have a gap of 0.93 eV, against a gap of 0.94 eV without spin–orbit coupling.", "Within 0.3 eV of their top, the valence bands have maxima at the zone-boundary point k = (0, 0, 0.5) (one valley, shared by 2 bands) and at Γ (one valley, 0.23 eV lower). Here k is in the reciprocal axes of the conventional cell. Valleys with a barrier of under 15 meV between them count as one. Where two bands cross, the interpolation can make the crossing look like a valley.", "The sums count the calculated bands' states within 1.2 eV of the band edges, with BoltzTraP2's limit on the Fermi function's argument (fd._FD_XMAX) set to 60. For the second set, our script finds the mean squared velocity at each energy in bins of 0.005 meV, on up to eight randomly shifted k-meshes.", "BoltzTraP2 interpolated the bands from 985 k-points that symmetry leaves distinct, and misses further points near the edges by about 1 meV. The crystal's lattice planes lie up to 11.0 Å apart, so each k-point near a band edge was put on a line of 16 across the zone, at right angles to those planes. As a check, the sums were repeated with lines of half as many, and with a Fourier series that is smoother from one line to the next, each time with other random shifts. That changes the given tables of Seebeck coefficients and conductivities by 5% or less, with a coefficient's size taken as at least 86 μV/K and at most 500. Any that it changes by over 5%, or doesn't give, is null, as is an axis's coefficient wherever its conductivity is. So is any mass or power factor that rests on one, or itself changes by over 10%, or whose best doping isn't settled.", "The undoped values hang on the gap, and the coefficient above all on the assumption that electrons and holes have the same relaxation time. At 600 K they hold only for a perfect crystal, since a real one's defects can outnumber so few carriers. At 300 K so few carriers cross the gap that they aren't given.", "The remaining notes are on the crystal's structure and ground state.", "At its size, the gap in r²SCAN+rVV10 is typically 20 to 40% too narrow, by our tests, and can be under half the real one."]}, "run_times": {"this_property": ["r²SCAN single point, 2 runs (12 atoms): 6 s (30 k-points) and 15 s (120 k-points) on 4 vCPUs (AMD EPYC).", "r²SCAN single point with band energies (12 atoms, 30 k-points, bands at 67 k-points): 8 s on 16 vCPUs (AMD EPYC).", "r²SCAN single point with band energies, 3 runs (12 atoms, 30 k-points): from 7 s (bands at 7 k-points) to 10 s (bands at 17 k-points) on 4 vCPUs (AMD EPYC), summing to 25 s.", "r²SCAN+SOC single point with band energies (12 atoms, 30 k-points, bands at 36 k-points): 4.7 min on 4 vCPUs (AMD EPYC 7R43).", "r²SCAN+SOC single point with band energies, 3 runs (12 atoms, 30 k-points): from 32 s (bands at 68 k-points) to 60 s (bands at 125 k-points) on 16 vCPUs, summing to 2.1 min.", "r²SCAN+SOC single point with band energies, 4 runs (12 atoms, 30 k-points, bands at 176 k-points): 72 s to 1.8 min each on 16 vCPUs (Intel Xeon), summing to 5.5 min.", "BoltzTraP2, band interpolation and Boltzmann transport, 3 runs (12 atoms, 10 bands): from 22 s to 38 s (both of those: 985 irreducible k-points) on 4 vCPUs (AMD EPYC), summing to 89 s.", "BoltzTraP2, band interpolation and search for valleys (12 atoms, 10 bands, 287 irreducible k-points): 8 s on 4 vCPUs (AMD EPYC).", "Together these used 2.5 vCPU-hours."]}}